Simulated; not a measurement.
{"formula": "Ca3Sn2O7", "space_group": "Cmc2_1", "property": "second-order optical susceptibility", "method": {"name": "r²SCAN perturbation theory to third order, for the electrons at low frequency with the ions held", "program": "The DFT code, with our own scripts for the figures over directions", "known_error": "In our tests on 17 crystals with gaps over 1.5 eV in r²SCAN, a main entry was typically 15% from the one measured with infrared light and at worst 3 times it, in NaNO₂, and small entries were far rougher."}, "notes": ["The response has local fields but no excitons, and keeps r²SCAN's own gap, which is about 3.5 eV on its k-mesh, though a mesh can miss the band edges.", "d is half of χ⁽²⁾, in Voigt's notation with x, y and z along a, b and c. Symmetry, and Kleinman's at low frequency, gives the entries that aren't listed, and all change sign in the inverted crystal.", "A powder's d is Kurtz and Perry's root mean square over orientations, which ignores phase matching. The largest d is a size, without its sign.", "Miller's ratio is the powder's d over the cube of the mean linear susceptibility.", "Where a cation has a lone pair, as Pb, Bi and Sn can, r²SCAN can greatly overstate the polar distortion, as it did in PbTiO₃ and Sn₂P₂S₆.", "The values leave out spin–orbit coupling.", "The remaining notes are on the crystal's structure and ground state.", "The gap in r²SCAN is typically 20 to 30% too narrow, by our tests."], "caution": "The crystal's structure or ground state is in some doubt; see the notes after the results.", "values": {"powder_d_pm_per_V": 0.33, "largest_d_with_pump_and_harmonic_polarised_alike_pm_per_V": 0.49, "light_polarised_for_that_d": "at θ = 59° from z and φ = 90° from x", "d_pm_per_V": {"d32": -0.48, "d33": 0.4, "d31": -0.12}, "refractive_indices_for_light_polarised": {"along a": 1.922, "along b": 1.939, "along c": 1.938}, "miller_ratio_pm_per_V": 0.016}, "structure": {"cell": {"a": 19.661, "b": 5.561, "c": 5.72}, "sites": [["Ca", "4a", 0, 0.2362, 0], ["Ca", "8b", 0.1916, 0.2416, 0.1119], ["Sn", "8b", 0.1003, 0.2512, 0.555], ["O", "4a", 0, 0.3542, 0.5934], ["O", "8b", 0.0783, 0.0521, 0.255], ["O", "8b", 0.1212, 0.4483, 0.8524], ["O", "8b", 0.2003, 0.16, 0.5185]], "relaxed_in": "r²SCAN", "starting_structure": "a calculated one from the Materials Project"}, "ground_state": {"method": "r²SCAN", "program": "dft", "energy_above_hull_meV_per_atom": 25, "magnetic_order": "none"}, "notes_on_the_results": {"notes": ["The remaining notes are on the crystal's structure and ground state.", "Learned potentials relaxed some other structures of this formula and put them higher, and DFT didn't calculate them, so one may still be lower."]}, "run_times": {"this_property": ["r²SCAN DFPT Raman tensors and χ⁽²⁾ with their ground state (24 atoms, 3×3×3 k-mesh, 100-point k-mesh for the density and further k-points of its own for the field's response): 3.5 min on 16 vCPUs (Intel Xeon 6975P-C)."]}}